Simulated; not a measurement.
{"formula": "CaLa4Si3O13", "space_group": "P6_3", "property": "band gap", "method": {"name": "HSE06, without phonons or spin–orbit coupling, but for the values that name the coupling", "program": "dft"}, "values": {"band_gap_eV": 6.49, "gap_type": "direct", "valence_top_at": "Γ", "conduction_bottom_at": "Γ", "least_direct_gap_eV": 6.49, "band_gap_with_spin_orbit_eV": 6.48}, "structure": {"cell": {"a": 9.653, "c": 7.143}, "sites": [["Ca", "2b", "1/3", "2/3", 0.0074], ["La", "2b", "1/3", "2/3", 0.5063], ["La", "6c", 0.0141, 0.769, 0.2539], ["Si", "6c", 0.0301, 0.6268, 0.7524], ["O", "2a", 0, 0, 0.212], ["O", "6c", 0.0713, 0.7541, 0.9237], ["O", "6c", 0.1023, 0.7379, 0.5648], ["O", "6c", 0.1285, 0.5314, 0.7724], ["O", "6c", 0.1619, 0.4906, 0.2421]], "relaxed_in": "r²SCAN", "starting_structure": "a calculated one from the Materials Project"}, "ground_state": {"method": "r²SCAN", "program": "dft", "energy_above_hull_meV_per_atom": 0, "band_gap_eV": 5.26, "magnetic_order": "none"}, "notes_on_the_results": {"notes": ["The gap with spin–orbit coupling is HSE06's, less the 0.01 eV that the coupling takes from the gap in r²SCAN on this structure."], "on_the_method": {"known_error": "In our tests on 19 crystals other than halides to which it gave over 6 eV, HSE06 missed the measured gap, mostly an edge of absorption, by 0.65 eV on average, and was usually too narrow."}}, "run_times": {"this_property": ["HSE06 single point with band energies (42 atoms, 12 k-points, bands at 4 k-points): 1.7 min on 16 vCPUs (Intel Xeon).", "r²SCAN+SOC single point with band energies (42 atoms, 36 k-points, with a search for the band edges over many further k-points): 3.1 min on 16 vCPUs (AMD EPYC).", "Together these used 78 vCPU-minutes.", "Of these, the runs added for a study of the band edges with spin–orbit coupling (methods run: r²SCAN+SOC) used 50 vCPU-minutes.", "A calculation may also rest on runs that weren't added for it."]}}